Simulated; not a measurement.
{"formula": "Sr3CaAu6Sn4", "space_group": "R-3m", "property": "Mössbauer parameters", "of": {"nucleus": "119Sn"}, "method": {"name": "r²SCAN", "program": "dft", "known_error": "In our tests its isomer shifts missed 27 measured ones by 0.12 mm/s on average, and its splittings were typically a quarter off, and too large for tin(II)."}, "notes": ["The parameters are for atoms at rest. Velocities are for the γ ray of 23.87 keV. The splitting has the sign of eQVzz, for the excited level's tabulated quadrupole moment Q of −132 mb (Stone, IAEA, INDC(NDS)-0833, 2021). A site's number counts its element's sites in the structure's order.", "The isomer shift is against CaSnO₃ or SnO₂, from the density at the nucleus by a straight line that is fitted to the measured shifts of 27 sites. How well it ranks similar crystals hasn't been tested.", "Spin–orbit coupling is left out, which can move the gradients at and beside Au and Sn. In our tests it moved some heavy elements' by next to nothing, and Bi's in Bi₂Se₃ by over half."], "structure": {"cell": {"a": 4.891, "c": 49.95}, "sites": [["Sr", "3a", 0, 0, 0], ["Sr", "6c", 0, 0, 0.0792], ["Ca", "3b", 0, 0, 0.5], ["Au", "6c", 0, 0, 0.1439], ["Au", "6c", 0, 0, 0.2943], ["Au", "6c", 0, 0, 0.4382], ["Sn", "6c", 0, 0, 0.2047], ["Sn", "6c", 0, 0, 0.3771]], "relaxed_in": "r²SCAN", "starting_structure": "a calculated one, made by putting other elements into a structure from the Materials Project or the Crystallography Open Database and relaxing it with the learned potential PET-OMat"}, "values": {"sites": {"Sn1": {"isomer_shift_mm_per_s": 2.17, "quadrupole_splitting_mm_per_s": -0.44, "Vzz_1e21_V_per_m2": 5.33, "asymmetry": 0, "Vzz_axis": "along c (towards a neighbouring Au)"}, "Sn2": {"isomer_shift_mm_per_s": 1.95, "quadrupole_splitting_mm_per_s": -0.8, "Vzz_1e21_V_per_m2": 9.59, "asymmetry": 0, "Vzz_axis": "along c (towards a neighbouring Au)"}}, "mean_isomer_shift_mm_per_s": 2.06}, "ground_state": {"method": "r²SCAN", "program": "dft", "energy_above_hull_meV_per_atom": 34, "magnetic_order": "none"}, "notes_on_the_results": {"notes": ["By Löwdin's projections, Sn1's valence shell holds 1.55 s and 2.96 p electrons, of which the p orbital along the axis of Vzz holds 0.93 electrons, and the two across it 1.01 each on average; Sn2's valence shell holds 1.40 s and 3.12 p electrons, of which the p orbital along the axis of Vzz holds 0.98 electrons, and the two across it 1.07 each on average. These counts move charge from anions to cations, so they compare only between sites with like neighbours, and to about 0.03 electron. In our tests an imbalance of under 0.2 electron followed the gradient poorly. In a few test crystals an s electron was worth about +3.6 mm/s of shift, and a p electron −0.4."]}, "run_times": {"this_property": ["r²SCAN single point with electric field gradients (14 atoms, 675 k-points): 18 s on 16 vCPUs (Intel Xeon).", "r²SCAN single point with electric field gradients (14 atoms, 256 k-points): 25 s on 4 vCPUs (AMD EPYC).", "r²SCAN single point (14 atoms, 256 k-points): 37 s on 4 vCPUs (AMD EPYC).", "Together these used 8.9 vCPU-minutes."]}}